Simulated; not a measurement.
{"formula": "TiNiBi", "space_group": "Pmma", "property": "plasma frequency and Fermi velocity", "method": {"name": "r²SCAN+rVV10", "program": "The DFT code and BoltzTraP2 26.3.1", "known_error": "In our tests on 28 metals, its plasma frequencies missed the measured ones by 13% in the median and were mostly too high, most of all in the magnets Fe and FeSn, at 1.7 and 2.6 times the measured."}, "notes": ["BoltzTraP2 interpolated the bands from 1940 irreducible k-points. The sums over the Fermi surface are at 300 K, without spin–orbit coupling. The plasma frequency is Drude's, unscreened. All electrons are taken to have one mean free path λ, which isn't calculated. Correlations that make electrons heavier are left out."], "values": {"plasma_frequency_eV": 4.35, "rms_fermi_velocity_1e5_m_per_s": 5.13, "resistivity_times_mean_free_path_1e-16_ohm_m2": 14.7, "lowest_plasma_frequency_eV": 1.44, "highest_plasma_frequency_eV": 6.36, "resistivity_times_mean_free_path_along_best_axis_1e-16_ohm_m2": 7.74, "resistivity_times_mean_free_path_along_worst_axis_1e-16_ohm_m2": 102}, "structure": {"cell": {"a": 3.868, "b": 3.11, "c": 9.953}, "sites": [["Ti", "2e", 0.25, 0, 0.1318], ["Ni", "2f", 0.25, 0.5, 0.9308], ["Bi", "2f", 0.25, 0.5, 0.665]], "relaxed_in": "r²SCAN+rVV10", "starting_structure": "a calculated one from the Alexandria database"}, "ground_state": {"method": "r²SCAN+rVV10", "program": "dft", "energy_above_hull_meV_per_atom": 55, "magnetic_order": "none"}, "notes_on_the_results": {"notes": ["The plasma frequency is 6.36 eV along b, 3.77 along a and 1.44 along c, with a root mean square of 4.35. On their own k-mesh, these sums have 0.55 states per eV and atom at the Fermi level.", "The resistivity times λ is 7.74 × 10⁻¹⁶ Ω m² along b, 15.5 along a and 102 along c, with a harmonic mean of 14.7."]}, "run_times": {"this_property": ["r²SCAN+rVV10 single point with band energies (6 atoms, 378 k-points, bands at 120 k-points): 17 s on 4 vCPUs (AMD EPYC).", "r²SCAN+rVV10 single point with band energies, 7 runs (6 atoms, 378 k-points): from 8 s (bands at 294 k-points) to 12 s (bands at 756 k-points) on 16 vCPUs, summing to 68 s.", "BoltzTraP2, band interpolation and Boltzmann transport, 4 runs (6 atoms, 7 bands): from 6 s (120 irreducible k-points) to 20 s (1,940 irreducible k-points) on 4 vCPUs (Intel Xeon), summing to 40 s.", "Together these used 22 vCPU-minutes."]}}